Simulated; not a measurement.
{"formula": "LaAl", "space_group": "Cmcm", "property": "relaxed structure and ground state", "method": {"name": "r²SCAN", "program": "VASP 6.6.1", "in_general": "The crystal is relaxed with density functional theory in VASP, a plane-wave PAW code, using r²SCAN, a meta-GGA functional, with spin. DFT starts from a learned potential's guess (PET-MAD or PET-OMat) where that lies near the starting structure, and from the starting structure too where the guess goes far. A few collinear magnetic orders are tried wherever a moment survives, and the relaxation keeps the starting symmetry unless such an order lowers it. All this is at 0 K, for perfectly ordered crystals, without zero-point energy, spin–orbit coupling, a Hubbard U or long-range dispersion forces. VASP gives the energies, forces and stresses, and our own optimiser moves the atoms and the cell, with the stress corrected for the finite cutoff."}, "structure": {"cell": {"a": 9.461, "b": 7.787, "c": 5.762}, "sites": [["La", "8g", 0.1768, 0.3373, 0.25], ["Al", "4a", 0, 0, 0], ["Al", "4c", 0, 0.6992, 0.25]], "relaxed_in": "r²SCAN", "starting_structure": "a calculated one from the Materials Project", "before_relaxation": {"space_group": "Cmcm", "cell": {"a": 9.471, "b": 7.795, "c": 5.742}, "sites": [["La", "8g", 0.1774, 0.3357, 0.25], ["Al", "4a", 0, 0, 0], ["Al", "4c", 0, 0.6983, 0.25]]}}, "values": {"volume_Å3_per_atom": 26.53, "density_g_per_cm3": 5.19, "formation_energy_eV_per_atom": -0.465, "cohesive_energy_eV_per_atom": 4.23, "band_gap_eV": 0.0, "magnetic_order": "none"}, "notes_on_the_results": {"notes": ["Relaxed LaAl: space group Cmcm, 8 atoms in the primitive cell, 26.53 Å³ per atom, 5.19 g/cm³", "Neighbours: La has 8 Al at 3.24 to 3.61 Å and 5 La (1 at 3.34, 2 at 3.47 and 2 at 3.84 Å). Al1 has 4 Al (2 at 2.75 and 2 at 2.88 Å) and 8 La (4 at 3.43 and 4 at 3.61 Å) [icosahedron]. Al2 has 2 Al at 2.75 Å (63° apart) and 8 La (2 at 3.24, 2 at 3.28 and 4 at 3.34 Å).", "Formation energy: −0.465 eV per atom, from double hcp La (space group P6_3/mmc) and fcc Al (space group Fm-3m).", "Cohesive energy: 4.23 eV per atom, from free atoms. The elements' own are La 3.93, Al 3.60. These all leave out spin–orbit coupling, which usually lowers a free atom's energy more than a bound one's, and so would probably lower the crystal's cohesive energy by up to about 0.04 eV per atom.", "Magnetism: no moments. No lower state came from starting with parallel spins.", "Band gap (r²SCAN): none, so it is a metal. The density of states at the Fermi level, averaged over about 0.1 eV, is 0.39 per eV per atom."]}, "run_times": {"this_calculation": ["VASP, r²SCAN single point, 4 runs (8 atoms): from 1.9 min (24 k-points, spin-polarised, light settings) to 4.5 min (120 k-points, spin-polarised, light settings) on 4 vCPUs (AMD EPYC), summing to 13 min.", "The learned potential PET-OMat, finite-difference Hessian to precondition DFT's relaxation, 2 runs (8 atoms): 9 to 11 s each on 4 vCPUs (AMD EPYC).", "VASP, r²SCAN relaxation, 2 runs (8 atoms, 4 steps): 3.3 min (96 k-points) and 12 min (240 k-points) on 16 vCPUs (AMD EPYC).", "VASP, r²SCAN single point with band energies (8 atoms, 200 k-points, bands at 118 k-points): 9.5 min on 16 vCPUs (AMD EPYC).", "Together these used 7.4 vCPU-hours."]}}